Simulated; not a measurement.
{"material": "amorphous SiO₂/largely crystalline HfO₂ with an oxide layer of 50% In and 50% Nd", "family": "dipole layers between amorphous silica and largely crystalline hafnia", "design": {"dopant": "Nd", "codopant": "In", "share": 50}, "added_cations_1e14_per_cm2": {"In": 3.63, "Nd": 3.63}, "method": "Learned potentials made this structure. NEP89 quenched the two films, and PET-MAD relaxed them, and then, with every mass set to 25 u, melted the middle of the stack at 5000 K, held it at 3200 K for 4.5 ps, cooled it to 1400 K in 9 ps and then to 100 K, and relaxed it. r²SCAN in our DFT code at 500 eV (PAW, Γ point, dipole correction) then relaxed it for up to 12 steps, towards 0.12 eV/Å. Atoms tagged 0 stayed where the potentials put them, and those tagged 2 moved as one body. The undoped stacks' and crystalline oxides' values were calculated beforehand in our DFT code, with the same PAW files. A threshold shift is the vacuum step of a blank, which is the same stack with a layer of HfO₂, less this stack's. The learned potential is poor for open 4f shells, so it melted La in place of Nd, and only the DFT relaxation tells the two apart. There Nd is trivalent, with its 4f electrons held in the core, so their levels are left out of the gap.", "check_against_measurements": "This method missed its check: for six elements, differences between mean shifts were 0.32 V off, where 0.25 was allowed and predicting no change gives 0.44. That supports a large change's direction, and not its size. The other quantities are unchecked. No measured shift was compared for In. No measured shift was compared for Nd.", "limits": "There is no silicon channel, gate metal or fixed charge, and the layer was put at the interface by hand. The potentials have no explicit long-range electrostatics. PET-MAD's energies favour large dipoles more than r²SCAN's do, so it probably exaggerates differences between layers. The slab's free faces can set its gap. The melt's height is fixed by an assumed volume for each oxide, which the added thickness mostly repeats.", "note": "This is one small glass. Its step scatters from glass to glass by 0.6 to 1.2 V, depending on the layer, so only the mean of many is a prediction. A state's shares are as our DFT code divides it among the atoms, and another division would give other shares.", "caution": "Some of these results are doubtful; see the notes after them.", "zero_of_the_shifts": "The blank only adds HfO₂ to HfO₂, which should shift nothing, yet its vacuum step lies 0.26 ± 0.05 V from that of the stack with no layer, for an unknown cause. So the zero of these shifts is unsure by about that much, and those from the blank were mostly more negative than the measured ones.", "threshold_shift_of_all_cells_V": {"mean": -0.443, "standard_error": 0.072, "cells": 127, "mean_from_the_stack_with_no_layer": -0.181}, "r2SCAN": {"vacuum_step_hafnia_less_silica_eV": -1.206, "slab_gap_eV": 3.505, "highest_filled_state_shares": {"O": 0.96, "Si": 0.01, "Hf": 0.02, "In": 0.01, "Nd": 0.01}, "lowest_empty_state_shares": {"O": 0.54, "Si": 0.04, "Hf": 0.05, "In": 0.34, "Nd": 0.03}, "threshold_shift_V": -0.383, "largest_force_left_eV_per_angstrom": 0.415, "dopants": {"In": {"effective_coordination_number": 5.34, "oxygen_bond_angstrom": 2.171, "share_of_its_oxygens_on_Si": 0.37, "share_of_its_oxygens_on_Hf": 0.68}, "Nd": {"effective_coordination_number": 5.09, "oxygen_bond_angstrom": 2.377, "share_of_its_oxygens_on_Si": 0.43, "share_of_its_oxygens_on_Hf": 0.67}}, "Si_O_Si_bridges": 41, "oxygens_on_one_Si": 14, "O_O_bonds": 0}, "structure_from_the_learned_potentials": {"cell_angstrom": [10.5, 10.5, 29.0], "elements": "O Si O O Si O O O O O O O Si Si O O Si Si O O Si O O O O O O Si Si O Si Si O Si Si Si O Si O O O Si Si O O O O O Si Si O O Si Si O O O O O O Si O O O O Si O O O O Si O O O O Hf O O Hf O O O O O O O Hf O O O O O O Hf O O O O Hf O O O Hf Hf O O Hf Hf O O O O O O O O Hf O Hf O Hf Hf O Hf O Hf O Hf O Hf Hf O Hf O O Hf O Hf Hf O O Hf O Hf O O O O O In O O Nd O In In Nd O O O Nd O In Nd", "tags": "11101010001001110000010010011111101100010101111100010010000101001011001012222211221111222121212211221211112221111112122212222121211121212221121111111111111111111111", "positions_angstrom": [[3.084, 5.42, 10.499], [1.7, 7.999, 11.769], [0.11, 1.377, 10.053], [10.174, 3.996, 5.157], [5.131, 2.469, 11.202], [6.128, 1.006, 5.635], [5.671, 1.319, 10.169], [4.032, 7.667, 8.258], [0.287, 7.834, 7.473], [8.171, 8.088, 7.823], [6.356, 9.349, 17.911], [9.475, 1.37, 5.548], [5.433, 10.312, 6.53], [3.318, 4.12, 9.507], [9.642, 9.233, 9.8], [1.741, 9.465, 12.357], [9.619, 8.668, 8.223], [2.504, 10.096, 6.791], [2.319, 4.42, 5.536], [2.261, 8.677, 5.989], [0.765, 8.012, 5.929], [6.834, 7.259, 9.791], [1.303, 0.606, 6.418], [10.314, 9.224, 5.318], [8.598, 8.044, 13.137], [5.412, 8.695, 6.212], [7.575, 3.194, 5.459], [9.882, 7.08, 13.382], [7.138, 8.696, 13.283], [2.105, 3.084, 9.8], [5.773, 8.009, 10.764], [9.337, 0.341, 10.204], [10.184, 4.046, 9.724], [4.936, 7.294, 6.954], [3.805, 5.957, 11.876], [0.607, 2.898, 10.432], [6.409, 2.52, 7.762], [6.594, 1.3, 8.823], [6.242, 6.45, 7.402], [0.526, 3.17, 12.018], [8.523, 5.543, 8.381], [7.688, 6.485, 16.638], [10.264, 0.127, 6.202], [8.089, 1.034, 9.397], [9.404, 5.517, 13.476], [2.796, 7.031, 12.574], [4.732, 3.617, 10.116], [6.584, 8.958, 11.781], [9.132, 2.937, 5.866], [0.816, 5.0, 5.79], [6.099, 10.469, 8.012], [2.112, 8.001, 10.184], [6.217, 2.586, 6.136], [9.75, 4.507, 8.255], [0.292, 7.232, 12.031], [9.269, 3.171, 7.47], [0.504, 5.069, 7.388], [4.152, 6.164, 6.078], [0.719, 6.55, 5.225], [4.564, 8.968, 10.243], [3.755, 4.588, 6.308], [0.183, 7.709, 14.664], [2.544, 9.824, 8.383], [3.454, 4.271, 7.872], [1.461, 2.226, 14.265], [7.463, 6.754, 8.394], [4.292, 4.88, 12.992], [9.01, 0.362, 11.814], [3.888, 0.28, 6.388], [4.923, 3.544, 5.81], [3.273, 8.662, 9.282], [9.679, 10.195, 7.665], [8.752, 2.688, 13.95], [2.736, 2.347, 21.823], [0.011, 2.339, 22.017], [4.141, 7.588, 22.313], [2.769, 0.59, 23.774], [8.02, 0.591, 23.774], [0.016, 3.793, 13.924], [6.26, 2.748, 15.105], [0.004, 5.835, 22.022], [8.014, 4.09, 23.788], [1.638, 4.031, 18.909], [4.413, 1.148, 20.126], [1.595, 0.504, 19.889], [6.553, 4.026, 19.951], [9.388, 4.086, 22.313], [2.765, 4.087, 23.783], [0.33, 0.584, 23.832], [1.314, 7.014, 19.802], [2.728, 5.833, 21.826], [8.424, 5.961, 18.034], [7.978, 5.833, 21.827], [7.498, 5.688, 19.878], [7.987, 2.349, 21.827], [0.011, 9.334, 22.014], [6.24, 2.216, 17.908], [3.868, 3.947, 20.222], [1.478, 2.338, 23.405], [8.017, 7.586, 23.778], [9.455, 0.255, 15.623], [5.576, 7.593, 23.843], [2.905, 5.628, 19.646], [2.92, 10.154, 16.864], [6.489, 2.894, 12.063], [9.36, 4.585, 20.062], [4.141, 4.09, 22.312], [6.729, 2.341, 23.41], [5.257, 9.338, 22.021], [1.628, 4.92, 14.513], [7.544, 0.582, 19.943], [6.151, 6.866, 16.954], [3.655, 9.476, 18.689], [1.539, 9.794, 15.489], [9.126, 7.433, 20.11], [0.326, 7.587, 23.838], [4.882, 2.246, 16.468], [5.58, 0.59, 23.835], [9.392, 7.584, 22.31], [5.574, 4.09, 23.842], [7.766, 9.165, 19.41], [4.146, 0.591, 22.309], [2.765, 7.586, 23.78], [6.724, 5.839, 23.413], [5.262, 2.342, 22.02], [6.254, 2.058, 19.932], [5.254, 5.841, 22.026], [2.052, 9.025, 19.728], [2.735, 9.337, 21.824], [10.313, 5.982, 18.985], [10.079, 9.116, 16.488], [9.235, 9.567, 18.219], [1.477, 9.334, 23.405], [7.08, 10.163, 14.05], [7.987, 9.337, 21.826], [2.69, 2.138, 19.63], [0.323, 4.085, 23.839], [9.398, 0.586, 22.308], [6.727, 9.338, 23.407], [3.822, 7.492, 20.196], [7.711, 5.166, 15.707], [1.473, 5.834, 23.409], [0.809, 5.957, 17.192], [4.891, 7.798, 18.355], [3.974, 2.1, 12.246], [3.043, 1.668, 17.645], [3.993, 8.435, 16.384], [3.556, 3.646, 15.848], [6.468, 7.433, 19.678], [6.0, 9.088, 15.848], [3.664, 6.184, 17.935], [6.19, 7.774, 14.211], [6.785, 4.731, 13.772], [8.458, 7.845, 16.183], [3.115, 3.313, 13.733], [7.541, 1.342, 12.907], [2.26, 6.974, 15.572], [1.308, 8.958, 17.79], [4.633, 0.386, 15.867], [10.28, 3.398, 16.031], [0.492, 0.299, 13.59], [5.194, 6.718, 11.555], [1.629, 3.98, 16.727], [8.385, 2.272, 16.307]]}, "structure_after_r2SCAN": {"cell_angstrom": [10.5, 10.5, 29.0], "elements": "O Si O O Si O O O O O O O Si Si O O Si Si O O Si O O O O O O Si Si O Si Si O Si Si Si O Si O O O Si Si O O O O O Si Si O O Si Si O O O O O O Si O O O O Si O O O O Si O O O O Hf O O Hf O O O O O O O Hf O O O O O O Hf O O O O Hf O O O Hf Hf O O Hf Hf O O O O O O O O Hf O Hf O Hf Hf O Hf O Hf O Hf O Hf Hf O Hf O O Hf O Hf Hf O O Hf O Hf O O O O O In O O Nd O In In Nd O O O Nd O In Nd", "tags": "11101010001001110000010010011111101100010101111100010010000101001011001012222211221111222121212211221211112221111112122212222121211121212221121111111111111111111111", "positions_angstrom": [[2.971, 5.408, 10.449], [1.627, 7.999, 11.691], [0.06, 1.325, 10.101], [10.174, 3.996, 5.157], [5.11, 2.497, 11.124], [6.128, 1.006, 5.635], [5.657, 1.32, 10.144], [4.032, 7.667, 8.258], [0.287, 7.834, 7.473], [8.171, 8.088, 7.823], [6.402, 8.764, 17.52], [9.475, 1.37, 5.548], [5.433, 10.312, 6.53], [3.259, 4.105, 9.48], [9.61, 9.212, 9.796], [1.436, 9.451, 12.241], [9.619, 8.668, 8.223], [2.504, 10.096, 6.791], [2.319, 4.42, 5.536], [2.261, 8.677, 5.989], [0.765, 8.012, 5.929], [6.818, 7.156, 9.793], [1.303, 0.606, 6.418], [10.314, 9.224, 5.318], [8.883, 8.125, 13.013], [5.412, 8.695, 6.212], [7.575, 3.194, 5.459], [9.959, 6.909, 13.194], [7.344, 8.539, 13.07], [2.083, 3.024, 9.752], [5.748, 7.945, 10.716], [9.269, 0.307, 10.219], [10.177, 4.006, 9.729], [4.936, 7.294, 6.954], [3.695, 5.971, 11.809], [0.598, 2.838, 10.425], [6.409, 2.52, 7.762], [6.594, 1.3, 8.823], [6.242, 6.45, 7.402], [0.647, 3.055, 12.028], [8.523, 5.543, 8.381], [7.715, 5.941, 16.222], [10.264, 0.127, 6.202], [8.091, 1.04, 9.349], [9.24, 5.439, 13.185], [2.806, 7.136, 12.495], [4.696, 3.657, 10.074], [6.681, 8.866, 11.634], [9.132, 2.937, 5.866], [0.816, 5.0, 5.79], [6.099, 10.469, 8.012], [2.085, 7.994, 10.12], [6.217, 2.586, 6.136], [9.75, 4.507, 8.255], [0.352, 7.008, 11.843], [9.269, 3.171, 7.47], [0.504, 5.069, 7.388], [4.152, 6.164, 6.078], [0.719, 6.55, 5.225], [4.548, 8.94, 10.257], [3.755, 4.588, 6.308], [0.294, 7.302, 14.532], [2.544, 9.824, 8.383], [3.454, 4.271, 7.872], [1.305, 2.096, 14.414], [7.463, 6.754, 8.394], [4.129, 4.862, 12.912], [8.803, 0.303, 11.778], [3.888, 0.28, 6.388], [4.923, 3.544, 5.81], [3.264, 8.661, 9.27], [9.679, 10.195, 7.665], [8.918, 2.199, 13.761], [2.687, 1.659, 21.321], [-0.038, 1.651, 21.515], [4.092, 6.9, 21.811], [2.72, -0.098, 23.272], [7.971, -0.097, 23.272], [-0.247, 3.73, 13.882], [6.306, 2.095, 14.664], [-0.045, 5.147, 21.52], [7.965, 3.402, 23.286], [1.549, 3.222, 18.59], [4.38, 0.493, 19.624], [1.545, -0.194, 19.309], [6.51, 3.358, 19.502], [9.338, 3.398, 21.811], [2.716, 3.399, 23.281], [0.281, -0.104, 23.33], [1.232, 6.369, 19.426], [2.679, 5.145, 21.324], [8.398, 5.258, 17.574], [7.929, 5.145, 21.325], [7.422, 5.031, 19.406], [7.938, 1.661, 21.325], [-0.038, 8.646, 21.512], [6.187, 1.669, 17.426], [3.831, 3.323, 19.719], [1.429, 1.65, 22.903], [7.968, 6.898, 23.276], [9.32, -0.1, 15.561], [5.527, 6.905, 23.341], [2.806, 4.964, 19.095], [2.916, 9.65, 16.449], [6.451, 2.972, 11.959], [9.286, 3.858, 19.61], [4.092, 3.402, 21.81], [6.68, 1.653, 22.908], [5.208, 8.65, 21.519], [1.506, 4.697, 14.132], [7.54, -0.055, 19.46], [6.167, 6.347, 16.462], [3.642, 8.87, 18.253], [1.339, 9.711, 15.313], [9.053, 6.702, 19.66], [0.277, 6.899, 23.336], [4.842, 1.779, 15.963], [5.531, -0.098, 23.333], [9.343, 6.896, 21.808], [5.524, 3.402, 23.339], [7.798, 8.513, 19.002], [4.097, -0.096, 21.807], [2.716, 6.898, 23.278], [6.675, 5.151, 22.911], [5.213, 1.654, 21.518], [6.211, 1.396, 19.451], [5.205, 5.153, 21.524], [2.013, 8.324, 19.227], [2.686, 8.649, 21.322], [10.262, 5.264, 18.592], [10.114, 8.675, 16.192], [9.459, 8.864, 18.06], [1.428, 8.646, 22.903], [7.044, 9.863, 13.967], [7.938, 8.649, 21.323], [2.618, 1.486, 19.188], [0.274, 3.397, 23.337], [9.348, -0.102, 21.805], [6.678, 8.65, 22.905], [3.755, 6.828, 19.704], [7.661, 4.682, 15.188], [1.424, 5.146, 22.907], [1.084, 5.169, 17.06], [4.898, 7.227, 17.93], [3.956, 2.024, 12.122], [2.976, 1.188, 17.15], [4.023, 7.921, 15.911], [3.591, 3.271, 15.451], [6.436, 6.792, 19.228], [5.974, 8.66, 15.478], [3.751, 5.582, 17.479], [6.51, 7.35, 13.805], [6.55, 4.955, 13.32], [8.554, 7.294, 15.912], [2.831, 3.17, 13.392], [7.275, 1.254, 12.911], [2.291, 6.349, 15.511], [1.45, 8.1, 17.202], [4.576, -0.108, 15.462], [10.041, 3.308, 15.902], [0.205, 0.282, 13.555], [5.15, 6.632, 11.479], [1.608, 3.07, 16.36], [8.279, 1.912, 16.035]]}, "notes_on_the_results": {"known_limit": "Where our DFT code holds a lanthanide's 4f shell in the core, it uses pslibrary's PAW files with an added f projector. That projector was set by agreement with VASP, so a repeat in VASP isn't wholly independent. "}, "run_times": ["melt and quench of 2 cells with the learned potential PET-MAD, 64 runs (164 atoms): 2,757 to 4,960 s each on 4 vCPUs (AMD EPYC, Intel Xeon).", "r²SCAN relaxation in our DFT code, 127 runs (164 atoms): 118 to 1,465 s each on 16 vCPUs (AMD EPYC, Intel Xeon).", "HSE06 single point in our DFT code, 4 runs (164 atoms): 840 to 1,235 s each on 16 vCPUs (Intel Xeon)."]}